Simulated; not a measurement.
{"formula": "NiRh4Pt5", "space_group": "Pmmm", "property": "relaxed structure and formation energy", "method": {"name": "r²SCAN", "program": "dft", "known_error": "On magnetic metals in our tests, it missed measured formation enthalpies by 0.08 eV per atom and volumes by 2% on average. Its competing phases and elements may have used any of our builds. Put on one zero, their energies agreed within 0.13 meV per atom in nine of ten, but about one magnetic run in fifty ended in another state."}, "notes": ["A learned potential took the relaxation's first steps, and DFT finished it. No distortion of lower symmetry was looked for, except any that an order of spins or orbitals brings, so the crystal may be unstable against one.", "The values with spin–orbit coupling rest on a further run, with no atom moved and the spins started along c. All the others leave it out.", "The hull is built from a list of measured and predicted phases of these elements, in the same method. Most of those were relaxed by a learned potential and then loosely by DFT, which in a few left the potential's cell as it was.", "In our tests the cohesive energies of 22 transition metals missed by 0.4 eV per atom on average, and a compound carries its elements' errors in proportion.", "The states at the Fermi level are averaged over about 0.1 eV.", "A label such as Rh1 counts that element's sites, in the structure's order.", "The formation energy is relative to ferromagnetic fcc Ni, fcc Rh and fcc Pt.", "Our list of phases has no other structure of this formula, so none was compared.", "The magnetic orders were compared without spin–orbit coupling, which is strong on Rh, and can change which is lowest.", "r²SCAN can give a metal moments that are too large, or that the real one lacks, and can choose the wrong order."], "caution": "Some of these results are doubtful; see the notes after them.", "values": {"formation_energy_eV_per_atom": -0.035, "energy_above_hull_meV_per_atom": 21, "cohesive_energy_eV_per_atom": 5.52, "band_gap_eV": 0.0, "states_at_fermi_level_per_eV_per_atom": 1.41, "unenhanced_sommerfeld_coefficient_mJ_per_K2_per_mol_of_atoms": 3.32, "density_g_per_cm3": 16.79, "volume_Å3_per_atom": 14.29, "magnetic_order": "antiferromagnetic", "kind_of_order_is_decided_in_this_method": false, "net_moment_μB_per_formula_unit": 0.0, "formation_energy_with_spin_orbit_eV_per_atom": -0.041, "band_gap_with_spin_orbit_eV": 0.0, "states_at_fermi_level_with_spin_orbit_per_eV_per_atom": 1.41, "dimensions_of_bonding": 3, "is_polar": false, "nearest_neighbours_Å": {"Pt–Pt": 2.62, "Ni–Rh": 2.67, "Rh–Pt": 2.72}, "neighbours": {"Ni": "2 Rh at 2.67 Å, 8 Pt at 2.70 Å and 2 Ni at 2.73 Å [cuboctahedron]", "Rh1": "1 Ni at 2.67 Å, 8 Pt (4 at 2.72 and 4 at 2.73 Å) and 3 Rh (2 at 2.73 and 1 at 2.77 Å) [cuboctahedron]", "Rh2": "8 Pt (4 at 2.73 and 4 at 2.74 Å) and 4 Rh (2 at 2.73, 1 at 2.74 and 1 at 2.77 Å) [cuboctahedron]", "Pt1": "8 Rh at 2.73 Å and 4 Pt (2 at 2.73 and 2 at 2.77 Å) [cuboctahedron]", "Pt2": "4 Pt (1 at 2.62, 2 at 2.73 and 1 at 2.74 Å), 4 Ni at 2.70 Å and 4 Rh at 2.72 Å [cuboctahedron]", "Pt3": "8 Rh (4 at 2.73 and 4 at 2.74 Å) and 4 Pt (2 at 2.73, 1 at 2.74 and 1 at 2.77 Å) [cuboctahedron]"}, "lowest_mixture_of_other_formulas": [{"formula": "RhPt", "space_group": "I4_1/amd", "share_of_atoms": 0.5, "formation_energy_eV_per_atom": -0.029, "structure_is_from": "Alexandria"}, {"formula": "NiPt2", "space_group": "I4/mmm", "share_of_atoms": 0.3, "formation_energy_eV_per_atom": -0.125, "structure_is_from": "Alexandria"}, {"formula": "Rh3Pt", "space_group": "I4/mmm", "share_of_atoms": 0.2, "formation_energy_eV_per_atom": -0.023, "structure_is_from": "the Materials Project"}], "energy_above_that_mixture_meV_per_atom": 21}, "structure": {"cell": {"a": 2.729, "b": 3.842, "c": 13.63}, "sites": [["Ni", "1a", 0, 0, 0], ["Rh", "2q", 0, 0, 0.1961], ["Rh", "2q", 0, 0, 0.3994], ["Pt", "1h", 0.5, 0.5, 0.5], ["Pt", "2t", 0.5, 0.5, 0.0959], ["Pt", "2t", 0.5, 0.5, 0.2968]], "relaxed_in": "r²SCAN", "before_relaxation": {"source": "a calculated one from the Alexandria database", "space_group": "Pmmm", "cell": {"a": 2.759, "b": 3.874, "c": 13.753}, "sites": [["Ni", "1a", 0, 0, 0], ["Rh", "2q", 0, 0, 0.1964], ["Rh", "2q", 0, 0, 0.3991], ["Pt", "1h", 0.5, 0.5, 0.5], ["Pt", "2t", 0.5, 0.5, 0.0958], ["Pt", "2t", 0.5, 0.5, 0.2967]]}}, "notes_on_the_results": {"notes": ["The magnetic order is undecided, since the lowest states are too close to rank with confidence."]}, "run_times": {"relaxation_and_ground_state": ["The learned potential PET-OMat, first guess at the structure, which DFT may not use (10 atoms): 7 s on 4 vCPUs (AMD EPYC).", "r²SCAN single point, 12 runs (10 atoms): from 18 s (280 k-points, light settings) to 53 s (280 k-points, spin-polarised, light settings) on 4 vCPUs (AMD EPYC), summing to 8.1 min.", "r²SCAN single point, 34 runs (spin-polarised): from 17 s (10 atoms, 384 k-points, light settings) to 68 s (20 atoms, 308 k-points) on 16 vCPUs (AMD EPYC), summing to 22 min.", "r²SCAN relaxation, 6 runs (spin-polarised): from 24 s (10 atoms, 252 k-points, 5 steps) to 1.7 min (20 atoms, 308 k-points, 4 steps) on 16 vCPUs (AMD EPYC), summing to 5.8 min.", "r²SCAN single point with band energies (20 atoms, 308 k-points, bands at 170 k-points, spin-polarised): 1.9 min on 16 vCPUs (AMD EPYC).", "r²SCAN single point with density of states (20 atoms, 90 k-points, 720-point k-mesh for the density of states, spin-polarised): 63 s on 16 vCPUs (AMD EPYC).", "r²SCAN+SOC single point with density of states (20 atoms, 90 k-points, 720-point k-mesh for the density of states): 4.2 min on 16 vCPUs (AMD EPYC).", "Together these used 9.8 vCPU-hours."]}}